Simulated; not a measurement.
{"formula": "LaMg8Ag4", "space_group": "I4/mmm", "property": "electric field gradients and quadrupole couplings", "method": {"name": "r²SCAN", "program": "dft", "known_error": "In our tests on 74 crystals, 83 quadrupole couplings of various elements lay typically 10% from the measured ones, and within 25% four times in five, though small ones can be far off."}, "notes": ["The gradients are for atoms at rest. Vzz is the tensor's principal value of largest size. A coupling is the size of eQVzz/h, for the isotope's tabulated quadrupole moment Q (Stone, IAEA, INDC(NDS)-0833, 2021). A site's number counts its element's sites in the structure's order."], "caution": "Some of these results are doubtful; see the notes after them.", "structure": {"cell": {"a": 9.9, "c": 5.616}, "sites": [["La", "2a", 0, 0, 0], ["Mg", "8i", 0.3459, 0, 0], ["Mg", "8j", 0.2828, 0.5, 0], ["Ag", "8f", 0.25, 0.25, 0.25]], "relaxed_in": "r²SCAN", "starting_structure": "a calculated one from the Alexandria database"}, "values": {"sites": {"La": {"Vzz_1e21_V_per_m2": 4.73, "asymmetry": 0.0, "Vzz_axis": "along c", "isotope": "139La", "quadrupole_coupling_size_MHz": 23.5, "highest_NQR_line_MHz": 5.04}, "Mg1": {"Vzz_1e21_V_per_m2": -0.44, "asymmetry": 0.16, "isotope": "25Mg", "quadrupole_coupling_size_MHz": 2.14, "highest_NQR_line_MHz": 0.639}, "Mg2": {"Vzz_1e21_V_per_m2": -0.84, "asymmetry": 0.83, "isotope": "25Mg", "quadrupole_coupling_size_MHz": 4.05, "highest_NQR_line_MHz": 1.1}, "Ag": {"Vzz_1e21_V_per_m2": -4.88, "asymmetry": 0.8}}}, "ground_state": {"method": "r²SCAN", "program": "dft", "energy_above_hull_meV_per_atom": 2, "magnetic_order": "none"}, "notes_on_the_results": {"notes": ["At Mg1, Mg2 and Ag, a coarser mesh of k-points may change the gradient by up to a quarter, or by 0.04 × 10²¹ V/m² where it is small.", "Where the asymmetry is near 1, Vzz's sign and axis say little."]}, "run_times": {"this_property": ["r²SCAN single point with electric field gradients (13 atoms, 768 k-points): 11 s on 16 vCPUs (AMD EPYC).", "r²SCAN single point with electric field gradients (13 atoms, 320 k-points): 18 s on 4 vCPUs (AMD EPYC).", "Together these used 4.1 vCPU-minutes."]}}